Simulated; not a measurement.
{"formula": "DyCoGa5", "space_group": "P4/mmm", "property": "surface energy and work function", "of": {"face": "(0 0 1)", "terminations": ["DyGa, with 2 Ga at 2.10 Å beneath it as cut", "2 Ga, with Co at 1.27 Å beneath it as cut"]}, "method": {"name": "r²SCAN on a slab", "program": "our DFT code", "known_error": "In our r²SCAN tests, work functions were 0.2 eV too low on average and up to 0.7 (37 faces of 16 crystals), and five elements' mean surface energies within 21% of measurement; compounds' are untested."}, "notes": ["The surface stress is rough: in our test on one face of a metal, it went from 0.8 to 1.9 N/m with the mesh and the thickness.", "The cut breaks 22.9 Dy–Ga (2.96 Å) and 22.9 Ga–Ga (2.96 Å) bonds per nm², for the two new faces together.", "The slab's two sides differ, so its energy and stress are their means, and any pair of numbers is in the order of the terminations.", "The slab is bare and stoichiometric. A learned potential (PET-OMat) chose its cut and starting positions, from which r²SCAN relaxed it, with its middle held. A reconstruction may have been missed, and no other thickness was tried.", "The remaining notes are on the crystal's structure and ground state.", "Dy is calculated as trivalent, with its 4f electrons held in the core, so their moment and levels are left out. Its PAW file is pslibrary's, regenerated with an added f projector that was set by agreement with VASP."], "structure": {"cell": {"a": 4.177, "c": 6.746}, "sites": [["Dy", "1a", 0, 0, 0], ["Co", "1b", 0, 0, 0.5], ["Ga", "1c", 0.5, 0.5, 0], ["Ga", "4i", 0, 0.5, 0.3117]], "relaxed_in": "r²SCAN", "starting_structure": "a calculated one from the Materials Project", "slab": {"atoms": 14, "thickness_A": 13.5, "surface_cell": {"a": 4.18, "b": 4.18, "gamma": 90.0}}}, "values": {"mean_surface_energy_J_per_m2": 1.17, "work_function_eV": [3.44, 4.2], "mean_tensile_surface_stress_averaged_over_directions_N_per_m": 1.9, "outer_atoms_move_out_from_slab_middle_A": [{"Dy": -0.04, "Ga": -0.2}, {"Ga": 0.04}]}, "ground_state": {"method": "r²SCAN", "program": "our DFT code", "energy_above_hull_meV_per_atom": 0, "magnetic_order_without_4f_moments": "none"}, "run_times": {"this_property": ["The learned potential PET-OMat, first guess at the structure, which DFT may not use (7 atoms): 11 s on 4 vCPUs (AMD EPYC).", "The learned potential PET-OMat, screening and relaxations of candidate slabs, 4 runs (at most 112 atoms): from 32 s (1 face) to 7.9 min (13 faces) on 16 vCPUs, summing to 12 min.", "Our DFT code, r²SCAN relaxation in a fixed cell, 5 runs (cell with vacuum): from 13 s (14 atoms, 81 k-points, 4 steps) to 1.9 min (56 atoms, 27 k-points, 6 steps) on 16 vCPUs (AMD EPYC), summing to 4.9 min.", "Our DFT code, r²SCAN single point, 4 runs: from 25 s (7 atoms, 1,690 k-points) to 54 s (7 atoms, 1,729 k-points) on 4 vCPUs (AMD EPYC), summing to 2.7 min.", "Our DFT code, r²SCAN single point, 6 runs: from 21 s (14 atoms, 1,040 k-points) to 1.9 min (56 atoms, 52 k-points, cell with vacuum) on 16 vCPUs (AMD EPYC), summing to 5.9 min.", "Together these used 6.2 vCPU-hours.", "These runs were for 5 cuts of its faces together."]}}